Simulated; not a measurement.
{"formula": "Ca3Hf3TaN8", "space_group": "R-3m", "property": "relaxed structure and formation energy", "method": {"name": "r²SCAN", "program": "dft", "known_error": "On compounds other than oxides and halides in our tests, it missed measured formation enthalpies by 0.06 eV per atom and volumes by 1.6% on average. Its competing phases and elements may have used any of our builds. Put on one zero, their energies agreed within 0.13 meV per atom in nine of ten, but about one magnetic run in fifty ended in another state."}, "notes": ["A learned potential took the relaxation's first steps, and DFT finished it. No distortion of lower symmetry was looked for, except any that an order of spins or orbitals brings, so the crystal may be unstable against one.", "The values with spin–orbit coupling rest on a further run, with no atom moved and the spins started along c. All the others leave it out.", "The hull is built from a list of measured and predicted phases of these elements, in the same method. Most of those were relaxed by a learned potential and then loosely by DFT, which in a few left the potential's cell as it was.", "In our tests the cohesive energies of 22 transition metals missed by 0.4 eV per atom on average, and a compound carries its elements' errors in proportion.", "The states at the Fermi level are averaged over about 0.1 eV.", "A label such as N1 counts that element's sites, in the structure's order.", "The formation energy is relative to fcc Ca, hcp Hf, bcc Ta and N₂ molecules.", "Our list of phases has no other structure of this formula, so none was compared."], "caution": "Some of these results are doubtful; see the notes after them.", "structure": {"cell": {"a": 6.459, "c": 16.851}, "sites": [["Ca", "9d", 0.5, 0, 0.5], ["Hf", "9e", 0.5, 0, 0], ["Ta", "3a", 0, 0, 0], ["N", "6c", 0, 0, 0.2624], ["N", "18h", 0.1591, 0.8409, 0.0667]], "relaxed_in": "r²SCAN", "before_relaxation": {"source": "a calculated one from the Alexandria database", "space_group": "R-3m", "cell": {"a": 6.481, "c": 16.945}, "sites": [["Ca", "9d", 0.5, 0, 0.5], ["Hf", "9e", 0.5, 0, 0], ["Ta", "3a", 0, 0, 0], ["N", "6c", 0, 0, 0.2625], ["N", "18h", 0.1596, 0.8404, 0.0667]]}}, "values": {"formation_energy_eV_per_atom": -1.573, "energy_above_hull_meV_per_atom": 111, "cohesive_energy_eV_per_atom": 6.35, "band_gap_eV": 0.0, "states_at_fermi_level_per_eV_per_atom": 0.22, "unenhanced_sommerfeld_coefficient_mJ_per_K2_per_mol_of_atoms": 0.52, "density_g_per_cm3": 7.76, "volume_Å3_per_atom": 13.53, "magnetic_order": "ferromagnetic", "kind_of_order_is_decided_in_this_method": false, "net_moment_μB_per_formula_unit": 0.87, "formation_energy_with_spin_orbit_eV_per_atom": -1.571, "band_gap_with_spin_orbit_eV": 0.0, "states_at_fermi_level_with_spin_orbit_per_eV_per_atom": 0.23, "dimensions_of_bonding": 3, "is_polar": false, "nearest_neighbours_Å": {"Ta–N": 2.1, "Hf–N": 2.21, "Ca–N": 2.47}, "neighbours": {"Ca": "6 N (2 at 2.47 and 4 at 2.48 Å) [CaN₆ octahedron, angles 77 to 103°]", "Hf": "6 N at 2.21 Å, 4 Hf at 3.23 Å and 2 Ta at 3.23 Å [HfN₆ octahedron, angles 81 to 99°]", "Ta": "6 N at 2.10 Å and 6 Hf at 3.23 Å [TaN₆ octahedron, angles 86 to 94°]", "N1": "3 Hf at 2.21 Å and 3 Ca at 2.47 Å", "N2": "1 Ta at 2.10 Å, 2 Hf at 2.21 Å and 2 Ca at 2.48 Å"}, "shortest_distances_of_other_pairs_Å": {"Ca–Ca": 3.23, "Ca–Hf": 3.37, "Ca–Ta": 3.37}, "lowest_mixture_of_other_formulas": [{"formula": "CaHfN2", "space_group": "R-3m", "share_of_atoms": 0.622, "formation_energy_eV_per_atom": -1.818, "structure_is_from": "the Materials Project"}, {"formula": "CaTa2N4", "space_group": "Cmcm", "share_of_atoms": 0.233, "formation_energy_eV_per_atom": -1.394, "structure_is_from": "OQMD"}, {"formula": "CaHf4N6", "space_group": "Cmcm", "share_of_atoms": 0.122, "formation_energy_eV_per_atom": -1.866, "structure_is_from": "Alexandria"}, {"formula": "N2", "space_group": "Pa-3", "share_of_atoms": 0.022, "formation_energy_eV_per_atom": -0.016, "structure_is_from": "the Materials Project"}], "energy_above_that_mixture_meV_per_atom": 111}, "notes_on_the_results": {"notes": ["Through its 6 N, Ca shares edges with 4 Ca, 4 Hf and 2 Ta, and corners with 6 Hf. Through its 6 N, Hf shares edges with 4 Ca, 4 Hf and 2 Ta, and corners with 6 Ca. Through its 6 N, Ta shares edges with 6 Ca and 6 Hf.", "The magnetic order is undecided, since no order with opposed spins was tried. DFT often gives a metal weak moments that the real one lacks, so this one's may not be real.", "Its Fermi level lies about 0.5 eV below a gap of about 0.9 eV, with 1 hole between them for every 15 atoms."]}, "run_times": {"relaxation_and_ground_state": ["The learned potential PET-MAD, first guess at the structure, which DFT may not use (15 atoms): 20 s on 4 vCPUs (AMD EPYC).", "r²SCAN single point, 5 runs (15 atoms): from 13 s (196 k-points, light settings) to 33 s (196 k-points, spin-polarised, light settings) on 4 vCPUs (Intel Xeon), summing to 2.0 min.", "r²SCAN single point (15 atoms, 448 k-points, spin-polarised): 22 s on 16 vCPUs (Intel Xeon).", "r²SCAN relaxation (15 atoms, 6×6×6 k-mesh, spin-polarised, 5 steps): 19 s on 16 vCPUs (Intel Xeon).", "r²SCAN single point with band energies, 2 runs (15 atoms, 448 k-points, spin-polarised): 12 s (bands at 3 k-points) and 62 s (bands at 116 k-points) on 16 vCPUs.", "r²SCAN single point with density of states (15 atoms, 108 k-points, 864-point k-mesh for the density of states, spin-polarised): 23 s on 16 vCPUs (Intel Xeon).", "r²SCAN+SOC single point with density of states (15 atoms, 108 k-points, 864-point k-mesh for the density of states): 62 s on 16 vCPUs (Intel Xeon).", "Together these used 63 vCPU-minutes."]}}